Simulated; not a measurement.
{"formula": "BaSrCaMoO6", "space_group": "F-43m", "property": "Pockels effect", "method": {"name": "r²SCAN perturbation theory for χ⁽²⁾, the Raman tensors, the Born charges and the vibrations at Γ, in a clamped cell at 0 K and at low optical frequency", "program": "The DFT code, with our own scripts for combining those by Veithen, Gonze and Ghosez's formula", "known_error": "In our tests of χ⁽²⁾, from which the electrons' part follows, on 17 crystals with gaps over 1.5 eV in r²SCAN, a main entry was typically 15% from the one measured with infrared light and at worst 3 times it, in NaNO₂, and small entries were far rougher."}, "notes": ["The electrons' response keeps r²SCAN's own gap, which is about 2.5 eV on its k-mesh, though a mesh can miss the band edges. The electrons' part of r doesn't rest on the vibrations, and is given for its own best directions.", "The remaining notes are on the crystal's structure and ground state.", "The gap in r²SCAN is typically 20 to 30% too narrow, by our tests."], "caution": "Some of these results are doubtful; see the notes after them.", "structure": {"cell": {"a": 8.322}, "sites": [["Ba", "4a", 0, 0, 0], ["Sr", "4b", 0.5, 0.5, 0.5], ["Ca", "4c", 0.25, 0.25, 0.25], ["Mo", "4d", 0.75, 0.75, 0.75], ["O", "24g", 0.5201, 0.25, 0.25]], "relaxed_in": "r²SCAN", "starting_structure": "a calculated one from the Materials Project"}, "values": {"largest_r_pm_per_V": null, "largest_n3r_pm_per_V": null, "largest_n3r_over_the_permittivity_along_the_field_pm_per_V": null, "largest_electrons_part_pm_per_V": 0.13, "refractive_index": 2.09}, "ground_state": {"method": "r²SCAN", "program": "dft", "energy_above_hull_meV_per_atom": 37, "magnetic_order": "none"}, "notes_on_the_results": {"notes": ["No r is given. A vibration at Γ is imaginary, at 153i cm⁻¹, so in r²SCAN the crystal would distort, unless zero-point motion or heat holds it. The ions' response is given only at a minimum. That vibration's kinetic energy is 100% O. Moving the atoms along the vibration at 153i cm⁻¹ would lower the space group to I-4, R3 or Cm, or further, depending on how its components are combined."]}, "run_times": {"this_property": ["r²SCAN DFPT Raman tensors and χ⁽²⁾ with their ground state (10 atoms, 4×4×4 k-mesh, further k-points of its own for the field's response): 25 s on 16 vCPUs (Intel Xeon).", "r²SCAN DFPT Γ-point phonons, permittivity and Born charges with their ground state (10 atoms, 5×5×5 k-mesh, further k-points of its own for the field's response): 41 s on 4 vCPUs (Intel Xeon 6975P-C).", "Together these used 9.4 vCPU-minutes."]}}